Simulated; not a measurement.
{"guest": "H", "face": "CoSi(100)", "about": "H on the face and between the atoms under it. That bears on whether it gathers at the face of a growing film of CoSi, or is buried in it. The face was cut from the crystal with a = 4.42 Å, with Co and Si outermost. In r²SCAN+rVV10 a thinner clean slab has a lower magnetic state, which isn't used.", "coverage": "8 H atoms in the cell, or 10.3 on each nm². One goes under the face while the others stay on their sites.", "method": "Plane-wave PAW DFT in VASP 6.6.1, with its usual datasets at 450 eV. rev-vdW-DF2 made the structures, from the proposals of the learned potential PET-MAD. RPBE, BEEF-vdW and r²SCAN+rVV10 are single points on those, with all lengths scaled to each one's own lattice. The face is an ideal one, in a small cell with no other defect, and energies are electronic unless they say otherwise. The slab is Co40Si40, 9.7 Å thick with its lowest 24 atoms held, in a cell of 0.78 nm² by 23.3 Å. Its k-mesh is 3×3 for structures and 4×4 shifted for energies, which are extrapolated from a Gaussian smearing of 0.2 eV, and have a dipole correction. The slab's runs have no spin, and each state was tested for a magnet from one start in rev-vdW-DF2. Against rev-vdW-DF2's, lengths are +0.9% in RPBE, +0.3% in BEEF-vdW, -0.9% in r²SCAN+rVV10. A depth is measured from the surface that a ball of radius 4 Å traces as it rolls over the film's nuclei. An atom is on the face where that is negative, shallow down to 2.15 Å, and deep from there to 4.3 Å.", "search": "PET-MAD relaxed 64 layers on the lone atom's sites, and DFT 3 of them. The layer is the lowest whose atoms all stay apart and on the face. The atom that goes under is PET-MAD's most weakly bound, among those whose removal moves no other by over 0.9 Å, if there are any. PET-MAD relaxed 480 starts of that atom, on the face and under it, and found 87 minima that leave the other atoms on their sites. DFT relaxed the lowest few of each zone, and also started in up to three shallow holes where PET-MAD has no minimum. A zone's state is the lowest that ended there. Any structure in which whole planes of the film had slid was set aside, even if lower, since these values are for the unfaulted film. PET-MAD then tried 96 bands between near minima, and 48 pushes of the atom. A top is the highest saddle that DFT converged on the lowest route that was found between two states, and was followed down on both sides. A route may begin at any site on the face whose depth is less than −0.8 Å, since moves along the face are taken to be easier. A lower state or route may exist, and a hop this near the face needn't have the bulk's barrier.", "known_errors": ["Our check against measurements, mostly quoted ones, had only lone atoms in pure metals, with no halogen and only two on a lattice site. It added the interstitials' zero-point energies. For the deepest H's energy against the enthalpy of solution in the bulk, in 14 cases (H), rev-vdW-DF2 was off by a mean 0.11 eV (24% of their mean size), and by 21% in the changes between them, which met our mark. The first figure is 42% in RPBE, 52% in BEEF-vdW and 23% in r²SCAN+rVV10. For the face's state against the deepest, beside the enthalpy of segregation, in 15 cases (C, S, Si and H), rev-vdW-DF2 was off by a mean 0.29 eV (23% of their mean size), and by 56% in the changes between them, which missed our mark. The first figure is 25% in RPBE, 25% in BEEF-vdW and 30% in r²SCAN+rVV10. Those on a lattice site were off by 0.70 eV (50%) and 0.75 eV (79%), against measurements that we had marked beforehand as weak.", "For the barriers against measured ones, most of which are of diffusion in the bulk and were set beside the inner hop's, in 15 cases (C, H, N and O), rev-vdW-DF2 was off by a mean 0.24 eV (18% of their mean size), and by 34% in the changes between them, which missed our mark. The first figure is 17% in RPBE, 19% in BEEF-vdW and 19% in r²SCAN+rVV10.", "In random samples, the differences between a case's states and tops moved by a mean 0.01 eV (1% of their mean size) and at most 0.10 eV, in 174 cases, with two more k-points each way in rev-vdW-DF2. Lone atoms' formation energies then moved by a mean 0.01 eV (1% of their mean size) and at most 0.14 eV, in 171 cases. The Bader charges' grid wasn't tested.", "Our DFT code, a second code with its own datasets, differed on the energies between states and tops by a mean 0.02 eV (1% of their mean size) and at most 0.14 eV, in 122 cases, and in r²SCAN+rVV10 by a mean 0.02 eV (1% of their mean size) and at most 0.15 eV, in 122 cases. It didn't repeat the formation energies.", "On lattice sites, a larger slab moved those differences in rev-vdW-DF2 by a mean 0.11 eV (13% of their mean size) and at most 0.53 eV, in 18 cases, and the formation energies by a mean 0.09 eV (5% of their mean size) and at most 0.59 eV, in 20 cases.", "Between the atoms, a larger slab moved those differences in rev-vdW-DF2 by a mean 0.08 eV (4% of their mean size) and at most 0.37 eV, in 9 cases, and the formation energies by a mean 0.05 eV (4% of their mean size) and at most 0.20 eV, in 9 cases.", "With three times the starts, on the same potential, 1 of 119 states and 1 of 15 tops were new or over 0.05 eV lower."], "states": {"on the face": {"mean_formation_energy_eV": {"from": "½ H2, in the gas", "rev-vdW-DF2": -0.26, "RPBE": -0.11, "BEEF-vdW": -0.08, "r²SCAN+rVV10": -0.36, "range": "0.28 eV, 138% of their mean size", "signs": "agree"}, "in_rev-vdW-DF2": {"depth_Å": -1.48, "height_over_the_clean_face's_outermost_atoms_Å": 1.32, "nearest_neighbours_Å": {"Co": [1.49], "H": [1.89]}, "nearest_other_guest_Å": 1.89, "bader_charge_e": -0.12, "largest_move_of_a_film_atom_Å": 0.13, "strain_energy_of_the_film_without_its_guests_on_the_structures_mesh_eV": 0.31, "wavenumbers_cm-1": "299 527 1958", "it_and_its_neighbours_Å": "H 0.00 0.00 1.32; Co 0.63 0.48 0.06; H 1.23 1.43 1.20; H 4.41 0.00 1.32; H 4.41 -4.41 1.32; H 1.23 -2.98 1.19; H 0.00 -4.42 1.32; H -3.19 -2.98 1.20; H -3.19 1.43 1.20"}}, "shallow": {"energy_over_that_on_the_face_eV": {"rev-vdW-DF2": 0.92, "RPBE": 0.9, "BEEF-vdW": 0.92, "r²SCAN+rVV10": 1.08, "range": "0.18 eV, 19% of their mean size", "signs": "agree"}, "in_rev-vdW-DF2": {"depth_Å": 0.77, "height_over_the_clean_face's_outermost_atoms_Å": -1.24, "nearest_neighbours_Å": {"Co": [1.6, 1.66, 1.68]}, "nearest_other_guest_Å": 2.68, "bader_charge_e": -0.23, "largest_move_of_a_film_atom_Å": 0.14, "strain_energy_of_the_film_without_its_guests_on_the_structures_mesh_eV": 0.42, "wavenumbers_cm-1": "908 1086 1356", "it_and_its_neighbours_Å": "H 0.00 0.00 -1.24; Co 0.50 -0.87 0.01; Co -0.89 1.36 -0.89; Co 1.36 0.41 -2.14; H 4.19 -1.33 1.33; H 4.20 3.09 1.31; H 1.05 0.19 1.22; H 1.07 -4.41 1.22; H -0.11 3.07 1.35; H -3.36 -4.34 1.22; H -3.37 0.10 1.21"}}, "deep": {"energy_over_that_on_the_face_eV": {"rev-vdW-DF2": 1.08, "RPBE": 1.05, "BEEF-vdW": 1.07, "r²SCAN+rVV10": 1.25, "range": "0.20 eV, 18% of their mean size", "signs": "agree"}, "in_rev-vdW-DF2": {"depth_Å": 3.26, "height_over_the_clean_face's_outermost_atoms_Å": -3.87, "nearest_neighbours_Å": {"Co": [1.66, 1.67, 1.67], "Si": [2.1, 2.11, 2.11]}, "nearest_other_guest_Å": 5.75, "bader_charge_e": -0.24, "largest_move_of_a_film_atom_Å": 0.14, "strain_energy_of_the_film_without_its_guests_on_the_structures_mesh_eV": 0.43, "wavenumbers_cm-1": "1024 1129 1152", "it_and_its_neighbours_Å": "H 0.00 0.00 -3.87; Co -1.37 0.43 -3.04; Co 0.85 1.36 -4.33; Co -0.43 -0.85 -5.24; Si 1.79 -0.95 -4.39; Si -0.50 -1.81 -2.91; Si 0.97 0.53 -2.07; H -4.08 0.87 1.34; H -4.16 -3.49 1.33; H 1.53 2.43 1.25; H 1.51 -2.17 1.24; H 0.32 -3.50 1.36; H -2.93 -2.06 1.21; H -2.92 2.36 1.21"}}}, "barriers": {"rates": "By transition-state theory for one atom, at kT/h over the highest in free energy of the top and the two states, with no tunnelling or count of equivalent paths. Only that atom vibrates, harmonically and as in rev-vdW-DF2, with modes under 50 cm⁻¹ raised to that. At a top it has the two modes across its own motion.", "°C": [200, 300, 400], "from the face to the shallow state": {"route": "PET-MAD's route has 2 saddles, of which DFT tried the highest 2. DFT tried the tops of 2 routes.", "inward": {"barrier_eV": {"rev-vdW-DF2": 0.94, "RPBE": 0.91, "BEEF-vdW": 0.95, "r²SCAN+rVV10": 1.1, "range": "0.19 eV, 19% of their mean size"}, "rev-vdW-DF2_zero_point_change_to_the_top_eV": -0.03, "rev-vdW-DF2_prefactor_at_300_°C_per_s": "5.2e+12", "log10_rate_constant_per_s": {"rev-vdW-DF2": [2.5, 4.3, 5.6], "RPBE": [2.7, 4.5, 5.8], "BEEF-vdW": [2.6, 4.4, 5.6], "r²SCAN+rVV10": [0.9, 3.0, 4.4], "range": [1.8, 1.5, 1.4]}}, "outward": {"no_single_barrier_or_rate": "In rev-vdW-DF2 on the structures' mesh, the route passes a minimum 0.17 eV under this state, at a depth of 0.8 Å, from which it has to climb 0.16 eV. That minimum would hold the atom, and the top's height wouldn't give the time that this way takes.", "top_over_this_state_eV": {"rev-vdW-DF2": 0.02, "RPBE": 0.01, "BEEF-vdW": 0.03, "r²SCAN+rVV10": 0.02, "range": "0.02 eV, of values near zero"}}, "top_in_rev-vdW-DF2": {"depth_Å": 0.77, "height_over_the_clean_face's_outermost_atoms_Å": -1.24, "nearest_neighbours_Å": {"Co": [1.6, 1.66, 1.68]}, "nearest_other_guest_Å": 2.68, "bader_charge_e": -0.23, "largest_move_of_a_film_atom_Å": 0.14, "strain_energy_of_the_film_without_its_guests_on_the_structures_mesh_eV": 0.42, "wavenumbers_cm-1": "1065 1181", "it_and_its_neighbours_Å": "H 0.00 0.00 -1.24; Co 0.50 -0.87 0.01; Co -0.88 1.36 -0.89; Co 1.36 0.41 -2.14; H 4.17 -1.31 1.32; H 4.18 3.09 1.31; H 1.06 0.18 1.22; H 0.94 4.30 1.32; H 0.02 3.22 1.45; H -3.35 -4.34 1.22; H -3.37 0.10 1.21"}, "minima_on_its_two_sides_in_rev-vdW-DF2": {"outer": {"is": "with two guests bonded", "depth_Å": 0.77, "eV_against_the_top_on_the_structures_mesh": -0.18}, "inner": {"is": "shallow", "depth_Å": 0.77, "eV_against_the_top_on_the_structures_mesh": -0.02}}}, "from the shallow state to the deep state": {"route": "PET-MAD's route has 5 saddles, of which DFT tried the highest 3.", "inward": {"no_single_barrier_or_rate": "In rev-vdW-DF2 on the structures' mesh, the route passes a minimum 0.67 eV under this state, at a depth of -1.0 Å, from which it has to climb 1.32 eV. That minimum would hold the atom, and the top's height wouldn't give the time that this way takes.", "top_over_this_state_eV": {"rev-vdW-DF2": 0.65, "RPBE": 0.53, "BEEF-vdW": 0.54, "r²SCAN+rVV10": 0.8, "range": "0.27 eV, 43% of their mean size"}}, "outward": {"no_single_barrier_or_rate": "In rev-vdW-DF2 on the structures' mesh, the route passes a minimum 0.84 eV under this state, at a depth of -1.0 Å, from which it has to climb 0.82 eV. That minimum would hold the atom, and the top's height wouldn't give the time that this way takes.", "top_over_this_state_eV": {"rev-vdW-DF2": 0.49, "RPBE": 0.38, "BEEF-vdW": 0.39, "r²SCAN+rVV10": 0.63, "range": "0.25 eV, 53% of their mean size"}}, "top_in_rev-vdW-DF2": {"depth_Å": 2.12, "height_over_the_clean_face's_outermost_atoms_Å": -2.76, "nearest_neighbours_Å": {"Co": [1.48], "Si": [1.66, 1.85]}, "nearest_other_guest_Å": 5.0, "bader_charge_e": -0.43, "largest_move_of_a_film_atom_Å": 0.38, "strain_energy_of_the_film_without_its_guests_on_the_structures_mesh_eV": 0.86, "wavenumbers_cm-1": "956 2046", "it_and_its_neighbours_Å": "H 0.00 0.00 -2.76; Co -1.35 0.47 -3.11; Si 1.35 0.58 -1.98; Si -0.39 -1.79 -3.00; H -3.80 1.25 1.62; H -4.05 -3.37 1.33; H 1.66 2.47 1.26; H 1.20 -2.74 1.67; H 0.43 -3.14 1.56; H -2.71 -2.04 1.19; H -3.08 1.76 1.66"}, "minima_on_its_two_sides_in_rev-vdW-DF2": {"outer": {"is": "with two guests bonded", "depth_Å": 1.08, "eV_against_the_top_on_the_structures_mesh": -0.88}, "inner": {"is": "with two guests bonded", "depth_Å": 3.25, "eV_against_the_top_on_the_structures_mesh": -0.77}}}}, "doubts": ["Some of these results are doubtful; see the notes after them."], "notes_on_the_results": {"doubts": ["The clean slab may be a magnet, as its test with spin gave no usable energy.", "The state on the face isn't the lowest that was found. A structure with two guests bonded lies 0.23 eV lower, in rev-vdW-DF2 on the structures' mesh, and such structures weren't sought for themselves.", "The shallow state isn't the lowest that was found. A structure with two guests bonded lies 0.25 eV lower, in rev-vdW-DF2 on the structures' mesh, and such structures weren't sought for themselves.", "The deep state isn't the lowest that was found. A structure with two guests bonded lies 0.29 eV lower, in rev-vdW-DF2 on the structures' mesh, and such structures weren't sought for themselves.", "The top before the shallow state is mainly a motion of other atoms than the one that goes in, so its prefactors are rough.", "The top before the deep state has a minimum on its outer side that lies 0.24 eV under that side's state, so the barrier from there is that much higher.", "The top before the deep state has a minimum on its inner side that lies 0.29 eV under that side's state, so the barrier from there is that much higher."]}, "run_times": ["rev-vdW-DF2 single points on a crystal at several volumes in VASP (8 atoms): 525 s on 16 vCPUs (AMD EPYC).", "RPBE single points on a crystal at several volumes in VASP (8 atoms): 93 s on 16 vCPUs (AMD EPYC).", "BEEF-vdW single points on a crystal at several volumes in VASP (8 atoms): 598 s on 16 vCPUs (AMD EPYC).", "r²SCAN+rVV10 single points on a crystal at several volumes in VASP (8 atoms): 354 s on 16 vCPUs (AMD EPYC).", "a search with the learned potential PET-MAD, 9 runs (80 to 88 atoms): 30 to 4,061 s each on 16 vCPUs (AMD EPYC, Intel Xeon).", "rev-vdW-DF2 relaxation of a slab in VASP, with the learned potential PET-MAD choosing the steps, 23 runs (80 to 88 atoms): 921 to 3,759 s each on 16 vCPUs (AMD EPYC, Intel Xeon).", "rev-vdW-DF2 single point on a slab in VASP, with Bader's charges by critic2, 9 runs (80 to 88 atoms): 634 to 3,035 s each on 16 vCPUs (AMD EPYC, Intel Xeon).", "RPBE, BEEF-vdW and r²SCAN+rVV10 single points on a slab in VASP, 6 runs (80 to 88 atoms): 2,099 to 4,222 s each on 16 vCPUs (AMD EPYC, Intel Xeon).", "rev-vdW-DF2 test for spin in VASP (80 atoms): 7,568 s on 16 vCPUs (AMD EPYC).", "rev-vdW-DF2 test for spin, force constants of a guest, and single point without it in VASP, 5 runs (88 atoms): 3,536 to 5,992 s each on 16 vCPUs (AMD EPYC).", "rev-vdW-DF2 search for a saddle in VASP, with the learned potential PET-MAD choosing the steps, 6 runs (88 atoms): 1,962 to 2,564 s each on 16 vCPUs (AMD EPYC, Intel Xeon).", "rev-vdW-DF2 relaxations from a saddle's two sides in VASP, with the learned potential PET-MAD choosing the steps, 2 runs (88 atoms): 2,364 to 3,963 s each on 16 vCPUs (AMD EPYC).", "rev-vdW-DF2 relaxation of a molecule, and its single points in four functionals, in VASP (2 atoms): 132 s on 16 vCPUs (AMD EPYC)."]}